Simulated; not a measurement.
{"formula": "GaBO3", "space_group": "R-3c", "property": "large polarons", "method": {"name": "r²SCAN, by Fröhlich's model and Feynman's solution of it, from the band masses, the Born charges and the vibrations at Γ", "program": "dft", "known_error": "In our tests on six simple semiconductors and halides, the electrons' coupling lay within 20% of the value that follows from measurements in five (listed by Devreese, arXiv:cond-mat/0004497) and was half of it in CuCl (whose measured phonon we took from memory), and holes, edges of d or f bands and compounds of Pb, Bi or Po weren't tested."}, "notes": ["Masses are in electron masses, at the polar phonons' energy from each band edge, and α is the Fröhlich coupling. The model leaves out short-range forces, which can trap a carrier whatever its α.", "The remaining notes are on the crystal's structure and ground state.", "The gap in r²SCAN is typically 20 to 30% too narrow, by our tests."], "structure": {"cell": {"a": 4.572, "c": 14.198}, "sites": [["Ga", "6b", 0, 0, 0], ["B", "6a", 0, 0, 0.25], ["O", "18e", 0.301, 0, 0.25]], "relaxed_in": "r²SCAN", "starting_structure": "a measured one from the Crystallography Open Database"}, "values": {"electron_frohlich_coupling": 2.05, "electron_polaron_binding_meV": 165, "electron_polaron_mass_m_e": 0.89, "hole_frohlich_coupling": null, "hole_polaron_binding_meV": null, "hole_polaron_mass_m_e": null, "mean_longitudinal_polar_phonon_meV": 80}, "ground_state": {"method": "r²SCAN", "program": "dft", "energy_above_hull_meV_per_atom": 0, "magnetic_order": "none"}, "notes_on_the_results": {"notes": ["ε∞ is 3.46 and ε₀ is 9.91, and 1/ε∞ − 1/ε₀, as a mean over directions, is 0.189. The longitudinal polar modes that screen most lie between 40 and 175 meV. One mean stands for them only roughly.", "Electrons, at Γ: the conductivity mass is 0.58, and α uses ⟨√m⟩² = 0.62. Summed over the polar modes, α is 2.05, and with a mean phonon of 78 meV the length √(ħ/2mω) is 8.8 Å. The polaron is bound by 165 meV, and its mass is 0.89. By direction and band, the masses run from about 0.45 to 1.4 or more, so one mass stands for them only roughly.", "Holes, at Γ: the conductivity mass is 2.3, and α uses ⟨√m⟩² = 2.3, over 2 bands. Summed over the polar modes, α is 3.85, and with a mean phonon of 79 meV the length √(ħ/2mω) is 4.6 Å. The polaron is bound by 324 meV, and its mass is 6.0. The bands' mixing, which is left out, would make the polaron heavier. By direction and band, the masses run from about 0.71 to 7.8 or more, so one mass stands for them only roughly. So heavy a carrier, with so short a length, may really be a small polaron, which this model doesn't describe. None of these numbers for the holes counts as a value, since in r²SCAN another valley, or a flat stretch of the band, lies within 0.05 eV of their edge, and the model leaves that out."]}, "run_times": {"this_property": ["r²SCAN DFPT Γ-point phonons, permittivity and Born charges with their ground state (10 atoms, 100 k-points, 144-point k-mesh for the field's response in a reduced basis): 74 s on 16 vCPUs (AMD EPYC).", "r²SCAN single point with band energies, 3 runs (10 atoms, 100 k-points): from 3 s (bands at 11 k-points) to 5 s (bands at 56 k-points) on 4 vCPUs (AMD EPYC), summing to 11 s.", "Together these used 20 vCPU-minutes."]}}